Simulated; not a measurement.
{"formula": "Ti6PtSn", "space_group": "Pm-3", "property": "electron–phonon coupling and superconductivity", "method": {"name": "An attempt at harmonic phonons and their coupling to the electrons by linear response in r²SCAN, without spin–orbit coupling, and then at the isotropic Eliashberg equations, with an assumed μ* of 0.13, the conventional value (arXiv:cond-mat/9604124), which we take at the phonons' root mean square energy", "program": "dft", "known_error": "In our tests on 39 superconductors it gave 0.3 to 5.5 times the measured transition temperature, and typically 1.3 times, on 20 its λ was typically 1.5 times the value inferred from experiment, and a few metals that hardly superconduct, or don't, got transitions of up to 12 K."}, "notes": ["The DFT code relaxed the crystal again in r²SCAN, where its volume is the same. Linear response gave its harmonic phonons and their coupling to the electrons, on a mesh that stands for a supercell 15 Å wide. The electrons' smearing of 0.4 eV, with which the phonons were calculated, can hide a weak charge-density wave. For the sums over the Fermi surface, the phonons and their coupling were interpolated onto a much denser mesh."], "caution": "Some of these results are doubtful; see the notes after them.", "values": {"electron_phonon_coupling_lambda": null, "superconducting_temperature_K": null}, "structure": {"cell": {"a": 5.119}, "sites": [["Ti", "6f", 0.2396, 0, 0.5], ["Pt", "1a", 0, 0, 0], ["Sn", "1b", 0.5, 0.5, 0.5]], "relaxed_in": "r²SCAN", "starting_structure": "a calculated one from the Open Quantum Materials Database"}, "ground_state": {"method": "r²SCAN", "program": "dft", "energy_above_hull_meV_per_atom": 24, "magnetic_order": "ferromagnetic", "kind_of_order_is_decided_in_this_method": false}, "notes_on_the_results": {"notes": ["No value is given. The ground state has moments, which a run in PBEsol didn't keep, and this calculation is of the crystal without them.", "The run's numbers follow all the same. They may be far off.", "Coupling: λ = 0.69, with 1.37 states per eV per atom at r²SCAN's Fermi level. The density of states is averaged over much less than 0.1 eV, and a mean over that range differs from it. The phonons that couple have a logarithmic mean of 19.2 meV and a root mean square of 21.8 meV, so λ⟨ω²⟩ = 331 meV². That product goes inversely as the mass of the atoms that move, so it weighs light atoms most, and compares the strength of scattering only between crystals of like masses. The highest phonon is 40.3 meV.", "Phonons under 19.2 meV give half of λ. By wavevector, the 46% of the zone that couples most strongly gives half. The three lowest of the 24 branches give 13%. By the atoms that move, Ti gives 0.51, Pt gives 0.09 and Sn gives 0.09.", "Transition: the isotropic Eliashberg equations give 5.4 K with an assumed repulsion of μ* = 0.13 at the phonons' root mean square energy, 7.3 K with 0.10 and 3.8 K with 0.16. McMillan's formula gives 5.8 K, and Allen and Dynes's 6.0 K.", "The anisotropic equations, which let the gap vary over the Fermi surface as it can in a clean crystal, and follow the density of states away from the Fermi level, give 5.7 K. At a quarter of that temperature, the middle 90% of the states at the Fermi level have gaps of 0.79 to 1.06 meV, a spread of 31% of their mean.", "The coupling makes the electrons 1 + λ = 1.69 times as heavy, and with that their heat capacity over the temperature is γ = 43.91 mJ/(mol K²) per formula unit. The bands alone give a plasma energy of E = 2.4 eV and a Fermi speed of v = 0.16 × 10⁶ m/s, in the mean over directions. Without defects, the London penetration depth is then ħc√(1 + λ)/E = 108 nm. Mitrović's fit gives a superconducting gap of Δ = 0.837 meV for the isotropic transition, and so a coherence length of ħv/(πΔ(1 + λ)) = 23.9 nm.", "With an eighth of the points on the mesh for the Fermi surface, λ comes out within 1%, and the transition within 0.1 K. The full mesh's density of states is within 3% of the converged one. The phonons' own mesh wasn't refined. The phonons were calculated directly at none of the wavevectors that would double the primitive cell, so an instability there could be missed.", "The Fermi level lies on a narrow peak, where the density of states is 37% above its mean over about 0.2 eV either way. The smeared phonons don't feel that peak, and scattering would wash it out, so λ may be too high. Spin fluctuations are left out, and if they are strong here they would lower the transition, or remove it. Spin–orbit coupling is left out, which may matter with Pt.", "The remaining notes are on the crystal's structure and ground state.", "The magnetic order is undecided, since the lowest states are too close to rank with confidence. DFT often gives a metal weak moments that the real one lacks, so this one's may not be real."]}, "run_times": {"this_property": ["r²SCAN single point, 2 runs (8 atoms): 6 s (5×5×5 k-mesh) and 12 s (686 k-points) on 4 vCPUs (Intel Xeon).", "r²SCAN relaxation (8 atoms, 250 k-points, 2 steps): 10 s on 4 vCPUs (Intel Xeon).", "r²SCAN DFPT electron–phonon coupling with its ground state, Boltzmann resistivity and Eliashberg equations (8 atoms, 6×6×6 k-mesh, 3×3×3 q-mesh, 16×16×16 fine k- and q-mesh): 7.4 min on 60 vCPUs (Intel Xeon).", "Together these used 7.4 vCPU-hours."]}}